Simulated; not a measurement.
{"formula": "Mn5Si", "space_group": "Cmmm", "property": "surface energy and work function", "of": {"face": "(0 0 1)", "terminations": ["3 Mn, with Mn2Si at 1.91 Å beneath it as cut", "Mn2Si, with 3 Mn at 1.91 Å beneath it as cut"]}, "method": {"name": "r²SCAN on a slab", "program": "dft", "known_error": "In our r²SCAN tests on four faces of Fe and Ni, work functions were 0.25 to 1.0 eV too low, and Fe's mean surface energy matched measurement; other magnets' are untested."}, "notes": ["The slab was started in the crystal's magnetic order, and no other was tried at the face.", "The surface stress is rough: in our test on one face of a metal, it went from 0.8 to 1.9 N/m with the mesh and the thickness.", "The moments are sizes, for each element's outermost atoms, however deep those lie. Each is within a sphere whose radius is about 0.4 of its atom's shortest bond, so a change in that bond at the face changes the value by that alone.", "The cut breaks 38.7 Mn–Mn (2.58 to 2.71 Å) and 19.3 Mn–Si (2.52 to 2.71 Å) bonds per nm², for the two new faces together.", "The slab's two sides differ, so its energy and stress are their means, and any pair of numbers is in the order of the terminations.", "The slab is bare and stoichiometric. A learned potential (PET-OMat) chose its cut and starting positions, from which r²SCAN relaxed it, with its middle held. A reconstruction may have been missed, and no other thickness was tried.", "The remaining notes are on the crystal's structure and ground state.", "r²SCAN can give a metal moments that are too large, or that the real one lacks, and can choose the wrong order.", "r²SCAN's large moments on Mn made several metals' volumes over 5% too large in our tests."], "caution": "The crystal's structure or ground state is in some doubt; see the notes after the results.", "values": {"mean_surface_energy_J_per_m2": 1.67, "work_function_eV": [4.52, 4.19], "mean_tensile_surface_stress_averaged_over_directions_N_per_m": 0.6, "outer_atoms_move_out_from_slab_middle_A": [{"Mn": 0.04}, {"Mn": 0.16, "Si": -0.08}], "moment_within_spheres_of_topmost_atoms_μB": [{"Mn": 3.86}, {"Mn": 3.89}], "their_moment_within_spheres_in_the_crystal_μB": [{"Mn": {"least": 3.09, "greatest": 3.57}}, {"Mn": {"least": 3.12, "greatest": 3.59}}]}, "structure": {"cell": {"a": 3.837, "b": 10.786, "c": 3.827}, "sites": [["Mn", "2a", 0, 0, 0], ["Mn", "4i", 0, 0.3375, 0], ["Mn", "4j", 0, 0.1643, 0.5], ["Si", "2c", 0.5, 0, 0.5]], "relaxed_in": "r²SCAN", "starting_structure": "a guess, made by putting other elements into a known structure and scaling its cell", "slab": {"atoms": 18, "thickness_A": 11.5, "surface_cell": {"a": 3.84, "b": 5.72, "gamma": 70.4}}}, "ground_state": {"method": "r²SCAN", "program": "dft", "energy_above_hull_meV_per_atom": 44, "magnetic_order": "ferrimagnetic", "kind_of_order_is_decided_in_this_method": false}, "notes_on_the_results": {"notes": ["The remaining notes are on the crystal's structure and ground state.", "The magnetic order is undecided, since most of the net moment is that of Mn spins, alone or in chains or layers, on which the other spins' couplings largely cancel, and no order was obtained that differs only in that these alternate.", "A non-collinear magnetic order, of which none was calculated, is likely to be lower.", "In its magnetic order, a distortion shifts atoms by up to 0.09 Å, which is averaged out in the structure that is given."]}, "run_times": {"this_property": ["The learned potential PET-OMat, first guess at the structure, which DFT may not use (6 atoms): 7 s on 4 vCPUs (AMD EPYC).", "The learned potential PET-OMat, screening and relaxations of candidate slabs, 3 runs (at most 96 atoms): from 53 s (1 face) to 3.4 min (13 faces) on 16 vCPUs (AMD EPYC), summing to 5.2 min.", "r²SCAN relaxation in a fixed cell, 5 runs (spin-polarised, cell with vacuum): from 1.8 min (18 atoms, 70 k-points, 7 steps) to 7.4 min (36 atoms, 40 k-points, 6 steps) on 16 vCPUs (Intel Xeon), summing to 19 min.", "r²SCAN single point, 9 runs (spin-polarised): from 41 s (6 atoms, 2,700 k-points) to 3.2 min (36 atoms, 75 k-points, cell with vacuum) on 16 vCPUs, summing to 15 min.", "Together these used 10 vCPU-hours.", "These runs were for 5 cuts of its faces together."]}}